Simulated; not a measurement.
{"defect": "a vacancy of O", "place": "2.7 Å into the amorphous Y₂O₃ from interface 1, amorphous Y₂O₃ under amorphous SiO₂", "stack": "amorphous Y₂O₃ on amorphous SiO₂", "series": ["the O vacancy in a stack of amorphous Y₂O₃ on amorphous SiO₂, by its depth at interface 1, amorphous Y₂O₃ under amorphous SiO₂"], "model": "The clean cell has 205 atoms and is 11.0 × 11.0 Å in the plane. It repeats 12 Å of amorphous Y₂O₃ and 13 Å of amorphous SiO₂, with no vacuum. The periodic stack has 12 Å of amorphous Y₂O₃ and 13 Å of amorphous SiO₂, with two abrupt interfaces and no hydrogen. Both glasses were melted and quenched together, with walls to keep their cations from mixing, on the learned potential NEP89, and then annealed on the learned potential PET-MAD, while a restraint kept the layers from polarising along the normal. This one was chosen from 8 that r²SCAN relaxed, by their energies, gaps, built-in fields and odd coordinations. r²SCAN aged it by keeping whichever of 770 local disturbances lowered it, and relaxed its atoms and its period at a fixed area. The disorder of so small a cell leaves a built-in field of about 0.5 V/nm in the amorphous Y₂O₃, in r²SCAN. It is one model of many possible local structures.", "method": "Plane-wave PAW DFT in our DFT code, with waves that fade out about a cutoff of 510 eV and end at 561, the one k-point (¼, ¼, ¼) and 0.01 eV of Gaussian smearing. The meta-GGA r²SCAN and the screened hybrid HSE06 each relaxed all the atoms, at a fixed lattice. The learned potential PET-MAD, which knows no charge, relaxed 44 starts near this site and proposed 8 forms. Rough neutral single points, and then the relaxed states' orbitals, suggested which charges could be stable with the Fermi level between about -0.3 and 5.4 eV on HSE06's scale below. No charge past ±4 was tried, nor past ±2 in a cell that differs from the clean one only by an O atom or an added H. r²SCAN relaxed the likeliest forms, and some that were built by rule, with the charge +2, +1, 0, −1 or −2. In each charge that it held, it also relaxed any new form among the lowest two that another learned potential found from those forms and 32 or more distortions. That search had two rounds, whose starts and forms are counted together, repeats included. The second had more and other distortions, and handed up to twice as many forms to r²SCAN. In the end each charge's Gaussian was moved across the layers from the defect's centre, by its fitted dipole over that charge and by 4 Å at most. The dipole was fitted again there, and that correction is the one used unless it gave a lower energy. The forms were then ranked again. HSE06 relaxed the lowest of them and further starts, with the charge +2, +1, 0, −1 or −2. Each charge's lowest state was then solved again, in every functional, with a free spin and a search for lower electronic states. A charge counts only if it stays at the defect. Its periodic images are removed by this study's own solution of Komsa and Pasquarello's model, with a Gaussian charge and a fitted dipole between layers of calculated permittivity, lined up at the far atoms. As a check, HSE06 relaxed each state again in a cell of twice the area, without that search. A layer's band edges are calculated apart, in the same functional on a k-mesh, and lined up by the potential at its inner atoms. They are the bulk material's, and lack a thin layer's confinement, though a monolayer's are those of the lone sheet. A crystal's have r²SCAN's shift from spin–orbit coupling, which nothing else has, and a glass's lie in the tails of its bands. No energy has vibrations or temperature.", "known_errors": "Against 10 measured levels of dangling bonds at Si and SiC under SiO₂, HSE06 was 0.58 eV off on average (28% of the gap). That failed our check, as it did no better between like cases than predicting no change. On Si its +1/0 levels were on average 0.31 eV too low (28%), and its 0/−1 levels 0.13 eV too high (12%). On SiC those of a C adatom over a second-layer C, which may not be the measured centre, were 2.01 eV too high (62%). Against 46 measured levels of main-group defects in bulk crystals, placed in the middle of such stacks' channels, HSE06 gave a value for 43, and was 0.13 eV off on average (7% of the gap). That missed our marks, but beat predicting no change between like cases. Against 24 measured levels of transition metals placed likewise, HSE06 was 0.18 eV off on average (13% of the gap). That passed our check. Against 9 measured levels in insulators, which are less surely assigned, HSE06 gave a value for 7, and was 0.54 eV off on average (8% of the insulator's calculated gap), mostly too low. That missed our marks, but beat predicting no change between like cases. Against 36 measured valence offsets at insulators, HSE06 was 0.73 eV off on average (36% of their size), mostly too low. That missed our marks, but beat predicting no change between like cases. HSE06's isotropic hyperfine couplings were a median of 22% from 9 measured ones. That missed our marks, but beat predicting no change between like cases. A 4×4 k-mesh moved r²SCAN's formation energies of seven defects by up to 0.03 eV (about 1%) in a stack on Si that is 12 Å wide, and a Si vacancy's by 0.18 eV (about 5%) in one of 11 Å. The search for forms had one round unless the method says two, and it can miss a lower one, above all in a glass. After one round, a harder search put some charge over 0.1 eV lower in r²SCAN in 18 of 70 random defects, by 0.55 eV on average (19% of those formation energies) and up to 1.3. After two, a third round did so in 8 of 50 others, by 0.47 eV on average (23% of those formation energies) and up to 1.0. A state with fewer than two unpaired electrons had our DFT code's light search for lower electronic states, and its standard one lowered none of 180 such states. In 139 defects, VASP's r²SCAN levels on the same structures differed by 0.02 eV on average (0.8% of the first layer's HSE06 gap).", "notes": ["In HSE06's charge +2 every held start rebonded, so that the defect left the site at which it was made, or spread into the glass. A level to a charge that stayed includes that rearrangement, which needn't be undone when the carrier returns.", "In r²SCAN charge +1 lies 0.22 eV lower, by its relaxation alone, once the defect has moved to a site nearby, which isn't counted here.", "In charge +2 the atoms ended in different forms in HSE06 and r²SCAN, so part of their difference is one of structure.", "A cell of twice the area moves HSE06's energy of charge −2 by +0.20 eV, so the values aren't converged to better than that.", "No vacancy was annealed. An ionic glass can close up around an ionised one, so charge +2 may reach lower forms, which would raise its levels. In two bulk cells of amorphous IGZO, anneals gained 0.5 to 0.9 eV, though much of that may have been the glass's own ageing.", "A level within about 1 eV of an edge of amorphous Y₂O₃ may be that of a carrier which the glass traps by itself, beside the defect."], "conventions": "Edges, levels and orbitals count from each functional's own valence edge of amorphous Y₂O₃, where that layer comes nearest to the defect. A formation energy has the Fermi level there, and exchanges atoms with O₂ molecules. Atoms keep their numbers in the clean stack. The near atoms' places count from the defect's centre, with z across the layers. Each is at its periodic image nearest that, so a bond may cross the cell's edge. An IAO charge is an atom's charge in our DFT code's intrinsic atomic orbitals. A distortion includes any shift of whole layers against each other, which so small a cell can exaggerate.", "the_site_in_the_clean_stack_in_HSE06": {"atoms": [{"atom": "O95", "bonds_angstrom": ["Y 2.203", "Y 2.305", "Y 2.359", "Y 2.507"], "bond_angles_degrees": [94.4, 103.1, 106.4, 111.3, 114.4, 123.1], "iao_charge": -0.83}], "distances_between_its_neighbours_angstrom": [3.46, 3.53, 3.65, 3.85, 4.05, 4.28]}, "band_edges_eV": {"HSE06": {"amorphous Y₂O₃": {"valence": 0.0, "conduction": 5.15}, "amorphous SiO₂": {"valence": -1.52, "conduction": 5.95}}, "HISS": {"amorphous Y₂O₃": {"valence": 0.0, "conduction": 5.89}, "amorphous SiO₂": {"valence": -1.76, "conduction": 6.79}}, "TASK": {"amorphous Y₂O₃": {"valence": 0.0, "conduction": 5.53}, "amorphous SiO₂": {"valence": -1.59, "conduction": 6.91}}, "r²SCAN": {"amorphous Y₂O₃": {"valence": 0.0, "conduction": 4.19}, "amorphous SiO₂": {"valence": -1.37, "conduction": 4.99}}}, "lowest held charges as the Fermi level rises through the gap of amorphous Y₂O₃": {"HSE06": ["+2", "0", "−1", "−2"], "HISS": ["+2", "0", "−1", "−2"], "TASK": ["+2", "0", "−1", "−2"], "r²SCAN": ["+2", "0", "−1"]}, "charge_transition_levels": [{"charges": "+2/+1", "eV": {"HSE06": 4.15, "HISS": 4.68, "TASK": 4.18, "r²SCAN": 3.54}, "against amorphous Y₂O₃": {"in the gap": ["HSE06", "HISS", "TASK", "r²SCAN"]}, "in_HSE06": {"both_charges_can_be_the_lowest": false, "mass_weighted_distortion_angstrom_root_u": 17.5, "note": "The two charges differ in their bonds, so the distortion and any relaxation energy include that rebonding, which may have a barrier.", "from the edges of amorphous Y₂O₃, eV": {"over_valence": 4.15, "under_conduction": 1.01}, "from the edges of amorphous SiO₂, eV": {"over_valence": 5.67, "under_conduction": 1.81}, "at the fixed atoms of charge +1": {"vertical_level_eV": 1.78}, "eV in a cell of twice the area": 4.19}}, {"charges": "+2/0", "eV": {"HSE06": 3.85, "TASK": 3.73, "r²SCAN": 3.21}, "against amorphous Y₂O₃": {"in the gap": ["HSE06", "HISS", "TASK", "r²SCAN"]}, "in_HSE06": {"both_charges_can_be_the_lowest": true, "mass_weighted_distortion_angstrom_root_u": 18.2, "note": "The two charges differ in their bonds, so the distortion and any relaxation energy include that rebonding, which may have a barrier.", "from the edges of amorphous Y₂O₃, eV": {"over_valence": 3.85, "under_conduction": 1.3}, "from the edges of amorphous SiO₂, eV": {"over_valence": 5.37, "under_conduction": 2.1}, "eV in a cell of twice the area": 3.88}}, {"charges": "+1/0", "eV": {"HSE06": 3.55, "HISS": 4.11, "TASK": 3.28, "r²SCAN": 2.89}, "against amorphous Y₂O₃": {"in the gap": ["HSE06", "HISS", "TASK", "r²SCAN"]}, "in_HSE06": {"both_charges_can_be_the_lowest": false, "mass_weighted_distortion_angstrom_root_u": 3.7, "from the edges of amorphous Y₂O₃, eV": {"over_valence": 3.55, "under_conduction": 1.6}, "from the edges of amorphous SiO₂, eV": {"over_valence": 5.07, "under_conduction": 2.4}, "at the fixed atoms of charge +1": {"vertical_level_eV": 4.49, "relaxation_energy_eV": 0.93}, "at the fixed atoms of charge 0": {"vertical_level_eV": 2.62, "relaxation_energy_eV": 0.93}, "eV in a cell of twice the area": 3.58}}, {"charges": "0/−1", "eV": {"HISS": 5.0, "TASK": 3.91, "r²SCAN": 3.64}, "against amorphous Y₂O₃": {"in the gap": ["HSE06", "HISS", "TASK", "r²SCAN"]}, "in_HSE06": {"both_charges_can_be_the_lowest": true, "from the edges of amorphous Y₂O₃, eV": {"under_conduction": 0.75}, "from the edges of amorphous SiO₂, eV": {"over_valence": 5.92, "under_conduction": 1.55}, "at the fixed atoms of charge 0": {"vertical_level_eV": 5.24, "relaxation_energy_eV": 0.84}, "at the fixed atoms of charge −1": {"vertical_level_eV": 3.62, "relaxation_energy_eV": 0.78}, "eV in a cell of twice the area": 4.48}}, {"charges": "−1/−2", "eV": {"HSE06": 5.03, "HISS": 5.68, "TASK": 4.58, "r²SCAN": 4.32}, "against amorphous Y₂O₃": {"in the gap": ["HSE06", "HISS", "TASK"], "over the conduction edge": ["r²SCAN"]}, "in_HSE06": {"both_charges_can_be_the_lowest": true, "note": "The two charges differ in their bonds, so the distortion and any relaxation energy include that rebonding, which may have a barrier.", "from the edges of amorphous Y₂O₃, eV": {"over_valence": 5.03, "under_conduction": 0.12}, "from the edges of amorphous SiO₂, eV": {"over_valence": 6.55, "under_conduction": 0.92}, "at the fixed atoms of charge −1": {"vertical_level_eV": 5.74, "relaxation_energy_eV": 0.71}, "at the fixed atoms of charge −2": {"vertical_level_eV": 4.29, "relaxation_energy_eV": 0.74}, "eV in a cell of twice the area": 5.18}}], "U = E(q+1) + E(q−1) − 2E(q), in eV, by q": {"0": {"HSE06": 0.85, "HISS": 0.89, "TASK": 0.63, "r²SCAN": 0.75}, "−1": {"HSE06": 0.63, "HISS": 0.68, "TASK": 0.67, "r²SCAN": 0.68}}, "charge_states": [{"charge": "+2", "formation_energy_eV": {"HSE06": -1.41, "HISS": -2.13}, "in_HSE06": {"net_spin_moment_mu_B": 0, "atoms": [{"atom": "Y5", "bonds_angstrom": {"O178": 2.083, "O155": 2.237, "O99": 2.264, "O180": 2.268, "O189": 2.414}, "iao_charge": 1.31, "iao_charge_in_the_clean_stack": 1.34}, {"atom": "Y15", "bonds_angstrom": {"O60": 2.13, "O72": 2.161, "O155": 2.258, "O44": 2.302, "O178": 2.696}, "iao_charge": 1.25, "iao_charge_in_the_clean_stack": 1.21}, {"atom": "Y36", "bonds_angstrom": {"O200": 2.161, "O79": 2.216, "O57": 2.296, "O81": 2.314, "O178": 2.451, "O149": 2.466}, "iao_charge": 1.26, "iao_charge_in_the_clean_stack": 1.24}, {"atom": "Y22", "bonds_angstrom": {"O87": 2.173, "O198": 2.353, "O88": 2.435, "O72": 2.445, "O178": 2.465, "O168": 2.475}, "iao_charge": 1.34, "iao_charge_in_the_clean_stack": 1.27}, {"atom": "Y9", "bonds_angstrom": {"O176": 2.198, "O143": 2.242, "O175": 2.264, "O145": 2.298, "O79": 2.367, "O44": 2.576}, "iao_charge": 1.23, "iao_charge_in_the_clean_stack": 1.23}, {"atom": "O72", "bonds_angstrom": {"Y15": 2.161, "Y25": 2.273, "Y24": 2.318, "Y22": 2.445}, "bond_angles_degrees": [99.1, 101.2, 103.2, 109.9, 112.5, 129.4], "iao_charge": -0.8, "iao_charge_in_the_clean_stack": -0.83}, {"atom": "Y18", "bonds_angstrom": {"O87": 2.095, "O68": 2.217, "O69": 2.242, "O45": 2.447, "O99": 2.472, "O164": 2.503}, "iao_charge": 1.29, "iao_charge_in_the_clean_stack": 1.29}, {"atom": "O178", "bonds_angstrom": {"Y5": 2.083, "Y36": 2.451, "Y22": 2.465, "Y15": 2.696}, "bond_angles_degrees": [88.7, 95.8, 106.0, 109.5, 121.5, 125.0], "iao_charge": -0.83, "iao_charge_in_the_clean_stack": -0.76}], "distances_across_the_defect_angstrom": {"Y5–Y15": 3.57, "Y15–Y22": 3.61, "Y5–Y36": 3.71, "Y5–Y22": 3.97, "Y15–Y36": 4.11, "Y36–Y22": 4.36}, "new_bonds_angstrom": {"Y3–O196": 2.56, "Y9–O44": 2.58, "Y15–O178": 2.7, "Y19–O93": 2.97, "Y22–O72": 2.44, "Y25–O72": 2.27, "Y36–O178": 2.45}, "broken_bonds_angstrom": {"Y9–O72": 4.29, "Y18–O178": 4.39, "Y31–O143": 3.33, "Y37–O44": 3.48, "Y38–O178": 3.94}, "largest_move_of_a_host_atom_angstrom": {"within 5 Å": 2.43, "beyond": 0.57}, "localised_orbitals": [{"eV": 5.47, "spin": "both", "filling": 0.0, "share_on_the_near_atoms": 0.51, "largest_shares": {"Y22": 0.19, "Y19": 0.06, "O178": 0.05, "Y28": 0.05}}], "included_correction_for_periodic_images_eV": 0.3, "near_atoms_angstrom": {"O178": [0.29, -0.05, 0.27], "Y5": [-0.17, -0.19, 2.3], "Y15": [-2.26, -0.18, -0.59], "O72": [-0.88, -0.65, -2.18], "Y22": [0.79, -2.06, -1.08], "Y36": [1.06, 2.22, -0.24], "O155": [-2.18, -0.85, 1.56], "O200": [1.5, 1.87, -2.33], "O57": [1.25, 2.47, 2.03], "O149": [3.28, 1.19, 0.06], "O79": [-0.82, 3.39, -0.27], "O88": [-1.28, -3.25, -0.58], "O99": [0.21, -2.38, 2.74], "O180": [-1.66, 1.35, 3.04], "O44": [-3.2, 1.91, -0.39], "O198": [3.09, -1.69, -1.4], "Y28": [3.14, 0.35, -2.14], "O189": [1.96, 0.38, 3.29], "Y24": [0.05, 0.75, -3.78], "O87": [1.4, -3.61, 0.31], "O60": [-3.56, -1.62, -1.48], "Y25": [-2.19, -1.92, -3.54], "Y9": [-2.19, 3.43, -2.2], "Y18": [2.37, -3.43, 2.16], "O69": [3.99, -2.02, 1.49], "O81": [1.87, 4.38, -0.15], "O143": [-1.49, 2.31, -4.01], "O168": [1.6, -4.08, -2.25], "O176": [-0.82, 5.12, -2.52], "O145": [-3.25, 4.9, -0.79], "O45": [1.11, -5.47, 2.61], "O175": [-4.11, 3.15, -3.37], "O68": [3.78, -4.93, 1.33], "O164": [4.18, -3.66, 3.88]}}, "change of HSE06's formation energy in a cell of twice the area, eV": -0.1, "higher_forms_without_the_electronic_search": {"r²SCAN": [{"eV_higher": 0.11, "net_spin_moment_mu_B": 0, "new_bonds_angstrom": {"Y3–O196": 2.55, "Y9–O44": 2.56, "Y15–O178": 2.75, "Y19–O93": 2.94, "Y22–O72": 2.44, "Y25–O72": 2.28, "Y36–O178": 2.45}, "broken_bonds_angstrom": {"Y9–O72": 4.26, "Y18–O178": 4.35, "Y31–O143": 3.29, "Y37–O44": 3.48, "Y38–O178": 3.9}}]}}, {"charge": "+1", "formation_energy_eV": {"HSE06": 2.73, "HISS": 2.55, "r²SCAN": 3.7}, "in_HSE06": {"net_spin_moment_mu_B": 1, "atoms": [{"atom": "Y5", "bonds_angstrom": {"O178": 2.205, "O155": 2.264, "O99": 2.277, "O189": 2.381, "O180": 2.409}, "iao_charge": 1.23, "iao_charge_in_the_clean_stack": 1.34}, {"atom": "Y15", "bonds_angstrom": {"O72": 2.108, "O60": 2.181, "O44": 2.216, "O155": 2.247}, "bond_angles_degrees": [91.9, 97.9, 98.6, 102.9, 132.0, 140.2], "iao_charge": 1.1, "iao_charge_in_the_clean_stack": 1.21}, {"atom": "Y36", "bonds_angstrom": {"O200": 2.166, "O81": 2.169, "O79": 2.205, "O57": 2.311, "O149": 2.447}, "iao_charge": 1.15, "iao_charge_in_the_clean_stack": 1.24}, {"atom": "Y22", "bonds_angstrom": {"O87": 2.066, "O178": 2.272, "O198": 2.283, "O88": 2.343, "O168": 2.439}, "iao_charge": 1.18, "iao_charge_in_the_clean_stack": 1.27}], "distances_across_the_defect_angstrom": {"Y5–Y22": 3.79, "Y5–Y15": 3.84, "Y5–Y36": 3.9, "Y15–Y36": 4.19, "Y15–Y22": 4.4, "Y36–Y22": 4.59}, "largest_move_of_a_host_atom_angstrom": {"within 5 Å": 0.26, "beyond": 0.15}, "hirshfeld_spins": {"Y5": 0.23, "Y36": 0.18, "Y15": 0.17, "Y22": 0.14}, "hyperfine_couplings_MHz": [{"atom": "Y5", "isotope": "Y-89", "isotropic": -64.0, "principal_values": [-68.0, -62.3, -61.6]}, {"atom": "Y36", "isotope": "Y-89", "isotropic": -43.9, "principal_values": [-54.4, -38.7, -38.5]}, {"atom": "Y15", "isotope": "Y-89", "isotropic": -37.2, "principal_values": [-40.7, -35.9, -35.1]}, {"atom": "Y22", "isotope": "Y-89", "isotropic": -25.0, "principal_values": [-32.5, -21.4, -21.2]}], "localised_orbitals": [{"eV": 2.37, "spin": "up", "filling": 1.0, "share_on_the_near_atoms": 0.91, "largest_shares": {"Y5": 0.19, "Y15": 0.13, "Y22": 0.12}}, {"eV": 4.1, "spin": "down", "filling": 0.0, "share_on_the_near_atoms": 0.83, "largest_shares": {"Y5": 0.15, "Y22": 0.13, "Y15": 0.12, "Y36": 0.12}}, {"eV": 4.69, "spin": "up", "filling": 0.0, "share_on_the_near_atoms": 0.72, "largest_shares": {"Y5": 0.15, "Y22": 0.14, "Y25": 0.08, "O72": 0.07}}, {"eV": 5.13, "spin": "down", "filling": 0.0, "share_on_the_near_atoms": 0.61, "largest_shares": {"Y5": 0.14, "Y25": 0.12, "Y22": 0.1, "Y15": 0.07}}], "included_correction_for_periodic_images_eV": 0.06, "near_atoms_angstrom": {"Y5": [-0.01, -0.41, 2.32], "Y36": [1.08, 2.27, -0.29], "O178": [1.68, -1.38, 1.29], "Y15": [-2.48, 0.09, -0.58], "O155": [-2.05, -0.81, 1.44], "Y22": [1.2, -2.31, -0.73], "O72": [-1.49, 1.05, -2.17], "O57": [1.32, 2.32, 2.01], "O149": [3.21, 1.09, 0.01], "O200": [1.6, 1.91, -2.37], "O88": [-0.93, -3.27, -0.57], "O79": [-0.81, 3.41, -0.25], "O180": [-1.61, 1.18, 3.15], "O99": [-0.13, -2.65, 2.73], "Y28": [3.21, 0.33, -2.17], "Y24": [0.08, 0.92, -3.79], "O44": [-3.44, 1.87, 0.34], "O198": [3.3, -1.73, -1.42], "O189": [1.94, 0.34, 3.47], "O60": [-3.32, -1.69, -1.52], "O87": [1.67, -4.03, 0.3], "O81": [1.97, 4.24], "O168": [1.81, -4.11, -2.25]}}, "change of HSE06's formation energy in a cell of twice the area, eV": -0.06}, {"charge": "0", "formation_energy_eV": {"HSE06": 6.29, "HISS": 6.66, "r²SCAN": 6.59}, "in_HSE06": {"net_spin_moment_mu_B": 0, "atoms": [{"atom": "Y5", "bonds_angstrom": {"O178": 2.223, "O155": 2.264, "O99": 2.316, "O180": 2.421, "O189": 2.434}, "iao_charge": 1.12, "iao_charge_in_the_clean_stack": 1.34}, {"atom": "Y15", "bonds_angstrom": {"O72": 2.119, "O60": 2.206, "O44": 2.261, "O155": 2.289}, "bond_angles_degrees": [87.4, 95.4, 98.2, 98.9, 125.5, 157.5], "iao_charge": 0.97, "iao_charge_in_the_clean_stack": 1.21}, {"atom": "Y36", "bonds_angstrom": {"O200": 2.171, "O81": 2.214, "O79": 2.218, "O57": 2.311, "O149": 2.434}, "iao_charge": 1.09, "iao_charge_in_the_clean_stack": 1.24}, {"atom": "Y22", "bonds_angstrom": {"O87": 2.091, "O178": 2.268, "O198": 2.291, "O88": 2.435, "O168": 2.511}, "iao_charge": 1.11, "iao_charge_in_the_clean_stack": 1.27}], "distances_across_the_defect_angstrom": {"Y5–Y15": 3.66, "Y5–Y22": 3.66, "Y5–Y36": 3.79, "Y15–Y36": 4.02, "Y15–Y22": 4.21, "Y36–Y22": 4.49}, "largest_move_of_a_host_atom_angstrom": {"within 5 Å": 0.18, "beyond": 0.12}, "localised_orbitals": [{"eV": 3.07, "spin": "both", "filling": 1.0, "share_on_the_near_atoms": 0.9, "largest_shares": {"Y15": 0.18, "Y5": 0.18, "Y22": 0.15, "Y36": 0.14}}, {"eV": 4.97, "spin": "both", "filling": 0.0, "share_on_the_near_atoms": 0.67, "largest_shares": {"Y5": 0.13, "Y25": 0.13, "Y22": 0.12, "Y15": 0.1}}, {"eV": 5.56, "spin": "both", "filling": 0.0, "share_on_the_near_atoms": 0.56, "largest_shares": {"Y22": 0.14, "Y5": 0.1, "Y28": 0.06, "O88": 0.04}}, {"eV": 5.62, "spin": "both", "filling": 0.0, "share_on_the_near_atoms": 0.47, "largest_shares": {"Y5": 0.14, "Y22": 0.09, "Y34": 0.06, "Y38": 0.04}}], "included_correction_for_periodic_images_eV": 0.0, "near_atoms_angstrom": {"Y5": [-0.01, -0.42, 2.23], "Y15": [-2.33, 0.07, -0.57], "Y36": [1.07, 2.2, -0.29], "O178": [1.74, -1.46, 1.33], "Y22": [1.17, -2.27, -0.7], "O155": [-2.11, -0.87, 1.51], "O72": [-1.73, 1.05, -2.35], "O57": [1.31, 2.31, 2.01], "O149": [3.22, 1.09, 0.01], "O200": [1.59, 1.92, -2.38], "O79": [-0.82, 3.36, -0.3], "O88": [-1.0, -3.37, -0.58], "O180": [-1.6, 1.16, 3.16], "O99": [-0.13, -2.68, 2.71], "O44": [-3.41, 1.78, 0.43], "Y28": [3.2, 0.32, -2.17], "Y24": [0.06, 0.91, -3.77], "O189": [1.96, 0.32, 3.45], "O198": [3.28, -1.75, -1.42], "O60": [-3.3, -1.69, -1.49], "O87": [1.65, -4.05, 0.29], "O81": [1.97, 4.22, -0.17], "O168": [1.79, -4.13, -2.27]}}, "change of HSE06's formation energy in a cell of twice the area, eV": -0.03}, {"charge": "−1", "formation_energy_eV": {"HSE06": 10.69, "HISS": 11.66, "r²SCAN": 10.22}, "in_HSE06": {"net_spin_moment_mu_B": 1, "atoms": [{"atom": "Y5", "bonds_angstrom": {"O178": 2.22, "O155": 2.258, "O99": 2.366, "O180": 2.404, "O189": 2.478}, "iao_charge": 1.05, "iao_charge_in_the_clean_stack": 1.34}, {"atom": "Y15", "bonds_angstrom": {"O72": 2.123, "O60": 2.213, "O155": 2.31, "O44": 2.344}, "bond_angles_degrees": [84.0, 94.9, 95.5, 101.1, 119.3, 161.8], "iao_charge": 0.91, "iao_charge_in_the_clean_stack": 1.21}, {"atom": "Y36", "bonds_angstrom": {"O200": 2.186, "O79": 2.227, "O81": 2.232, "O57": 2.326, "O149": 2.435}, "iao_charge": 1.08, "iao_charge_in_the_clean_stack": 1.24}, {"atom": "Y22", "bonds_angstrom": {"O87": 2.121, "O198": 2.226, "O178": 2.268, "O168": 2.515, "O88": 2.947, "Y15": 4.084}, "iao_charge": 1.04, "iao_charge_in_the_clean_stack": 1.27}], "distances_across_the_defect_angstrom": {"Y5–Y15": 3.6, "Y5–Y22": 3.69, "Y5–Y36": 3.76, "Y15–Y36": 3.95, "Y15–Y22": 4.08, "Y36–Y22": 4.39}, "largest_move_of_a_host_atom_angstrom": {"within 5 Å": 0.58, "beyond": 0.19}, "hirshfeld_spins": {"Y25": 0.22, "Y5": 0.15, "Y15": 0.14, "Y22": 0.12}, "hyperfine_couplings_MHz": [{"atom": "Y25", "isotope": "Y-89", "isotropic": -63.9, "principal_values": [-74.3, -59.1, -58.3]}, {"atom": "Y5", "isotope": "Y-89", "isotropic": -70.5, "principal_values": [-74.1, -68.8, -68.5]}, {"atom": "Y22", "isotope": "Y-89", "isotropic": -23.1, "principal_values": [-31.9, -21.1, -16.2]}, {"atom": "Y36", "isotope": "Y-89", "isotropic": -23.5, "principal_values": [-28.4, -21.4, -20.7]}], "localised_orbitals": [{"eV": 3.01, "spin": "up", "filling": 1.0, "share_on_the_near_atoms": 0.84, "largest_shares": {"Y15": 0.18, "Y5": 0.15, "Y36": 0.12}}, {"eV": 3.39, "spin": "down", "filling": 1.0, "share_on_the_near_atoms": 0.91, "largest_shares": {"Y15": 0.2, "Y22": 0.19, "Y5": 0.14, "Y36": 0.13}}, {"eV": 4.01, "spin": "up", "filling": 1.0, "share_on_the_near_atoms": 0.69, "largest_shares": {"Y5": 0.14, "Y22": 0.14, "Y15": 0.12}}, {"eV": 5.53, "spin": "down", "filling": 0.0, "share_on_the_near_atoms": 0.67, "largest_shares": {"Y5": 0.15, "Y22": 0.11, "Y15": 0.1, "Y25": 0.1}}, {"eV": 5.63, "spin": "down", "filling": 0.0, "share_on_the_near_atoms": 0.71, "largest_shares": {"Y22": 0.19, "Y5": 0.11, "Y28": 0.06, "O155": 0.05}}, {"eV": 5.65, "spin": "up", "filling": 0.0, "share_on_the_near_atoms": 0.74, "largest_shares": {"Y5": 0.21, "Y15": 0.07, "O155": 0.06}}], "included_correction_for_periodic_images_eV": 0.02, "near_atoms_angstrom": {"Y5": [-0.04, -0.4, 2.21], "Y15": [-2.24, 0.03, -0.6], "Y36": [1.04, 2.2, -0.28], "O178": [1.71, -1.41, 1.3], "Y22": [1.21, -2.15, -0.78], "O155": [-2.13, -0.9, 1.51], "O72": [-1.77, 1.16, -2.34], "O57": [1.3, 2.33, 2.03], "O149": [3.21, 1.13, 0.0], "O200": [1.59, 1.94, -2.38], "O79": [-0.84, 3.39, -0.29], "O180": [-1.61, 1.14, 3.18], "Y24": [0.05, 0.86, -3.72], "O99": [-0.13, -2.71, 2.7], "O44": [-3.4, 1.75, 0.48], "O88": [-1.36, -3.59, -0.6], "Y28": [3.22, 0.38, -2.18], "O198": [3.29, -1.68, -1.42], "O189": [1.97, 0.33, 3.45], "O60": [-3.38, -1.66, -1.48], "O87": [1.51, -3.98, 0.25], "O81": [1.94, 4.24, -0.17], "O168": [1.83, -4.06, -2.29]}}, "change of HSE06's formation energy in a cell of twice the area, eV": 0.05}, {"charge": "−2", "formation_energy_eV": {"HSE06": 15.72, "HISS": 17.34, "r²SCAN": 14.54}, "in_HSE06": {"net_spin_moment_mu_B": 0, "atoms": [{"atom": "Y5", "bonds_angstrom": {"O178": 2.236, "O155": 2.264, "O180": 2.387, "O99": 2.398, "O189": 2.517}, "iao_charge": 0.96, "iao_charge_in_the_clean_stack": 1.34}, {"atom": "Y15", "bonds_angstrom": {"O72": 2.137, "O60": 2.228, "O155": 2.354, "O44": 2.487, "Y22": 3.926}, "iao_charge": 0.84, "iao_charge_in_the_clean_stack": 1.21}, {"atom": "Y36", "bonds_angstrom": {"O200": 2.204, "O79": 2.243, "O81": 2.266, "O57": 2.339, "O149": 2.412}, "iao_charge": 1.04, "iao_charge_in_the_clean_stack": 1.24}, {"atom": "Y22", "bonds_angstrom": {"O87": 2.152, "O198": 2.248, "O178": 2.255, "O168": 2.805, "O88": 2.845, "Y15": 3.926}, "iao_charge": 1.0, "iao_charge_in_the_clean_stack": 1.27}, {"atom": "Y24", "bonds_angstrom": {"O41": 2.191, "O143": 2.292, "O200": 2.297, "O169": 2.329, "O100": 2.344}, "iao_charge": 1.03, "iao_charge_in_the_clean_stack": 1.18}, {"atom": "O72", "bonds_angstrom": {"Y15": 2.137, "Y9": 2.222, "Y8": 2.31}, "bond_angles_degrees": [105.1, 121.0, 122.6], "iao_charge": -0.81, "iao_charge_in_the_clean_stack": -0.83}], "distances_across_the_defect_angstrom": {"Y5–Y22": 3.62, "Y5–Y15": 3.62, "Y5–Y36": 3.74, "Y15–Y22": 3.93, "Y15–Y36": 3.95, "Y36–Y22": 4.23}, "new_bonds_angstrom": {"Y8–O72": 2.31}, "broken_bonds_angstrom": {"Y24–O72": 3.09}, "largest_move_of_a_host_atom_angstrom": {"within 5 Å": 0.99, "beyond": 0.32}, "localised_orbitals": [{"eV": 3.32, "spin": "both", "filling": 1.0, "share_on_the_near_atoms": 0.87, "largest_shares": {"Y15": 0.21, "Y22": 0.17, "Y36": 0.14, "Y5": 0.12}}, {"eV": 4.62, "spin": "both", "filling": 1.0, "share_on_the_near_atoms": 0.72, "largest_shares": {"Y5": 0.15, "Y25": 0.15, "Y15": 0.14, "Y22": 0.13}}, {"eV": 5.78, "spin": "both", "filling": 0.0, "share_on_the_near_atoms": 0.7, "largest_shares": {"Y22": 0.19, "Y5": 0.1, "Y15": 0.08, "O155": 0.05}}, {"eV": 5.94, "spin": "both", "filling": 0.0, "share_on_the_near_atoms": 0.62, "largest_shares": {"Y36": 0.09, "Y22": 0.08, "Y15": 0.05}}], "included_correction_for_periodic_images_eV": 0.06, "near_atoms_angstrom": {"Y5": [-0.08, -0.39, 2.24], "Y15": [-2.25, -0.01, -0.64], "Y36": [1.04, 2.14, -0.28], "Y22": [1.09, -2.06, -0.74], "O178": [1.68, -1.42, 1.34], "O155": [-2.17, -0.92, 1.53], "O57": [1.31, 2.33, 2.03], "O149": [3.2, 1.1, -0.01], "O200": [1.61, 1.91, -2.4], "O79": [-0.85, 3.35, -0.37], "O72": [-2.58, 1.21, -2.36], "O180": [-1.64, 1.15, 3.2], "O88": [-1.33, -3.55, -0.58], "Y24": [0.14, 0.79, -3.76], "O99": [-0.15, -2.74, 2.7], "O198": [3.2, -1.71, -1.45], "O44": [-3.46, 1.77, 0.61], "Y28": [3.25, 0.35, -2.22], "O189": [1.99, 0.33, 3.47], "O60": [-3.41, -1.72, -1.46], "O87": [1.51, -3.96, 0.19], "O169": [1.9, -0.73, -3.8], "Y9": [-2.04, 3.37, -2.41], "O81": [1.92, 4.23, -0.18], "O41": [-0.95, -0.63, -5.02], "O168": [1.82, -4.23, -2.37], "O143": [-1.07, 2.58, -4.53], "O100": [1.62, 1.69, -5.34], "Y8": [-4.53, 1.05, -3.58]}}, "change of HSE06's formation energy in a cell of twice the area, eV": 0.2, "higher_forms_without_the_electronic_search": {"r²SCAN": [{"eV_higher": 0.11, "net_spin_moment_mu_B": 0, "new_bonds_angstrom": {"Y8–O158": 2.66, "Y13–O49": 2.75, "Y27–O201": 2.82, "Y36–O72": 2.44}, "broken_bonds_angstrom": {"Y22–O88": 3.09}}]}}], "to_add_to_HSE06's_formation_energies_eV": {"with O from amorphous Y₂O₃ that is in equilibrium with the element Y": -5.96}, "agreement_of_the_functionals": {"formation_energies_of_one_sign": "4 of 5"}, "run_times": ["r²SCAN relaxation in our DFT code (205 atoms): 38 s on 16 vCPUs (AMD EPYC).", "search of the defect's forms with the learned potential PET-MAD, 2 runs (204 atoms): 319 to 351 s each on 16 vCPUs (AMD EPYC).", "r²SCAN single point with a search for lower states in our DFT code (205 atoms): 169 s on 16 vCPUs (AMD EPYC).", "r²SCAN rough single points on the proposed forms in our DFT code (204 atoms): 115 s on 16 vCPUs (AMD EPYC 9755).", "r²SCAN relaxation in our DFT code, 20 runs (204 to 205 atoms): 10 to 26 s each on one H100.", "relaxations with a learned potential, and not DFT, 10 runs (204 atoms): 7 to 17 s each on one shared H100.", "r²SCAN single point with a search for lower states in our DFT code, 6 runs (204 atoms): 12 to 40 s each on one H100.", "HSE06 relaxation in our DFT code (205 atoms): 310 s on 16 vCPUs (AMD EPYC).", "HSE06 single point with a search for lower states in our DFT code (205 atoms): 32 s on one H200.", "HSE06 relaxation in our DFT code, 13 runs (204 to 410 atoms): 14 to 98 s each on one H100.", "HSE06 single point with a search for lower states in our DFT code, 12 runs (204 atoms): 29 to 180 s each on one H100.", "HISS single point with a search for lower states in our DFT code, 5 runs (204 atoms): 45 to 78 s each on one H100.", "HISS single point with a search for lower states in our DFT code (205 atoms): 56 s on one H200.", "TASK single point with a search for lower states in our DFT code, 5 runs (204 atoms): 12 to 38 s each on one H100.", "TASK single point with a search for lower states in our DFT code (205 atoms): 130 s on 16 vCPUs (AMD EPYC)."]}